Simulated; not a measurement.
{"formula": "LaSb", "space_group": "Fm-3m", "property": "relaxed structure and ground state", "method": {"name": "optB88-vdW", "program": "VASP 6.6.1", "in_general": "The crystal is relaxed with density functional theory in VASP, a plane-wave PAW code, using optB88-vdW, a nonlocal van der Waals functional, with spin. DFT starts from a learned potential's guess (PET-MAD or PET-OMat) where that lies near the starting structure, and from the starting structure too where the guess goes far. A few collinear magnetic orders are tried wherever a moment survives, and the relaxation keeps the starting symmetry unless such an order lowers it. All this is at 0 K, for perfectly ordered crystals, without zero-point energy, spin–orbit coupling or a Hubbard U. VASP gives the energies, forces and stresses, and our own optimiser moves the atoms and the cell, with the stress corrected for the finite cutoff."}, "structure": {"cell": {"a": 6.537}, "sites": [["La", "4a", 0, 0, 0], ["Sb", "4b", 0.5, 0.5, 0.5]], "relaxed_in": "optB88-vdW", "starting_structure": "a measured one from the Crystallography Open Database", "before_relaxation": {"space_group": "Fm-3m", "cell": {"a": 6.49}, "sites": [["La", "4a", 0, 0, 0], ["Sb", "4b", 0.5, 0.5, 0.5]]}}, "values": {"volume_Å3_per_atom": 34.92, "density_g_per_cm3": 6.2, "formation_energy_eV_per_atom": -1.324, "band_gap_eV": 0.0, "magnetic_order": "none"}, "measured": ["Measured at an unlisted temperature: a = 6.490 Å (Abdusalyamova et al., Journal of the Less-Common Metals 166, 221, 1990; COD 1537613). The relaxed volume is 2.2% larger."], "notes_on_the_results": {"notes": ["Relaxed LaSb: space group Fm-3m, 2 atoms in the primitive cell, 34.92 Å³ per atom, 6.20 g/cm³", "Neighbours: La has 6 Sb at 3.27 Å [octahedron]. Sb has 6 La at 3.27 Å [octahedron].", "Formation energy: −1.324 eV per atom, from double hcp La (space group P6_3/mmc) and rhombohedral Sb (space group R-3m).", "Magnetism: no moments. No lower state came from starting with parallel spins.", "Band gap (optB88-vdW): none, as the valence and conduction bands overlap, by at least 0.27 eV. The density of states at the Fermi level, averaged over about 0.1 eV, is 0.10 per eV per atom."]}, "run_times": {"this_calculation": ["VASP, optB88-vdW single point, 3 runs (2 atoms, light settings): from 13 s (8×8×8 k-mesh) to 2.6 min (8×8×8 k-mesh, spin-polarised) on 16 vCPUs (AMD EPYC), summing to 3.5 min.", "The learned potential PET-OMat, finite-difference Hessian to precondition DFT's relaxation, 2 runs (2 atoms): 8 to 9 s each on 4 vCPUs (Intel Xeon).", "VASP, optB88-vdW relaxation, 2 runs (2 atoms): 80 s (12×12×12 k-mesh, 3 steps) and 3.9 min (9×9×9 k-mesh, 4 steps) on 16 vCPUs.", "VASP, optB88-vdW single point with band energies (2 atoms, 9×9×9 k-mesh, bands at 259 k-points): 45 s on 16 vCPUs (Intel Xeon).", "Together these used 2.5 vCPU-hours."]}}